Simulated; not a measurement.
{"material": "amorphous Al₀.₇Zn₀.₃O₁.₃₅ on GaN", "family": "amorphous insulators on GaN and silicon carbide", "design": {"channel": "GaN", "host": "Al", "guest": "Zn", "share": 0.3, "nitrogen": 0}, "what": "one cell of amorphous Al₀.₇Zn₀.₃O₁.₃₅", "formula": "Al38Zn16O73", "method": "Quenched from the melt with the learned potential PET-MAD, which also gave the vibrations, and relaxed with its cell in r²SCAN (our DFT code). The gap with vibrations is from one snapshot, so its difference from the gap at rest is noisy. A gap is at Γ. It passes over one filled level for every 20 anions, and up to as many empty ones that are spread over fewer than ten atoms. Our DFT code is version 0.2.0, and VASP is version 6.6.1, in our patched build r10. PET-MAD gives forces in two ways, as the gradient of its energy and by a quicker direct prediction, which needn't agree with it. This cell was quenched with the gradient, and the glasses in the method's own check against measurements with the direct forces. The optical permittivity is from r²SCAN in VASP.", "check_against_measurements": {"summary": "Barriers for holes were compared with 18 photoemission values from three groups, mostly of simple oxides on GaN. A change of insulator within one group's values was 0.63 eV off, against 1.03 eV for predicting no change, but among the metal oxides alone it was hardly better than predicting no change. Barriers for electrons failed the same check (1.6 eV off, no better than no change), and oxynitrides, the interface's own dipole and the other properties are unchecked.", "properties": {"barrier for holes": {"bar": "missed, with an error in a change of 0.63 eV, where 0.5 was allowed and predicting no change gives 1.03", "least_change_taken_as_resolved": "0.65 eV"}}, "failed": {"barrier for electrons": "an error in a change of 1.63 eV, against a bar of 0.50 and 1.60 for predicting no change"}}, "known_limit": "Against 12 measured cases on GaN and SiC, ten of this method's conduction edges were within about 0.8 eV, as often high as low. MgO's was about 3 eV too low, and that of an oxide of Al and Ti 1.5 eV too high. So a change in the barrier for electrons between insulators was no better than predicting none.", "caveats": ["By our own rule, a cell is partly crystallised if its cations' strongest Bragg peak is over half a perfect crystal's. Glassy ones have 0.15 to 0.4 of it, and some lie between.", "The hybrid's gaps of these glasses can miss those of real films by about 2 eV either way. Silica's is 9.9 eV against a measured 8.9 (Afanas'ev and Stesmans, 2000), and MgO's barriers on GaN are 2.3 eV for holes and 0.1 for electrons, against a measured 1.2 and 2.8 (Supardan and colleagues, 2019)."], "quench_ps": 13.8, "partly_crystallised": false, "density_g_cm3": 3.689, "optical_permittivity_zz": 2.956, "gap_ev": {"r2scan": 3.469, "hse06": 4.686, "dielectric_dependent_pbe0": 6.322, "dielectric_dependent_pbe0_with_vibrations": 6.066}, "cations": {"Al": {"anions_around": 4.368, "median_bond_angstrom": 1.786}, "Zn": {"anions_around": 4.062, "median_bond_angstrom": 1.969}}, "largest_force_left_ev_angstrom": 0.054, "structure_from_learned_potential": {"lattice_angstrom": [[11.35, 0.0, 0.0], [0.0, 11.35, 0.0], [0.0, 0.0, 11.35]], "sites_fractional": [["Zn", 0.5182, 0.4117, 0.7867], ["O", 0.7411, 0.6362, 0.1778], ["O", 0.2598, 0.0572, 0.4057], ["O", 0.7864, 0.1692, 0.0455], ["O", 0.7666, 0.8078, 0.3612], ["O", 0.5635, 0.7362, 0.4697], ["O", 0.8234, 0.0681, 0.7465], ["Al", 0.4716, 0.8621, 0.4603], ["O", 0.9603, 0.2141, 0.8541], ["Zn", 0.6473, 0.0579, 0.5039], ["O", 0.9528, 0.9561, 0.4419], ["O", 0.1564, 0.8965, 0.5795], ["O", 0.8959, 0.8023, 0.6017], ["O", 0.7899, 0.1579, 0.4767], ["Al", 0.905, 0.7061, 0.727], ["O", 0.9485, 0.7223, 0.8868], ["Al", 0.9346, 0.1608, 0.0015], ["Al", 0.0025, 0.9179, 0.5927], ["Zn", 0.4885, 0.9273, 0.7215], ["Zn", 0.719, 0.194, 0.7478], ["O", 0.6092, 0.2628, 0.8545], ["Al", 0.1107, 0.7779, 0.1939], ["Zn", 0.5407, 0.4904, 0.4397], ["Al", 0.3815, 0.1553, 0.1346], ["Al", 0.9374, 0.1112, 0.4701], ["Zn", 0.426, 0.2487, 0.5818], ["Al", 0.9887, 0.0815, 0.7626], ["Zn", 0.3178, 0.398, 0.2858], ["O", 0.7683, 0.4503, 0.007], ["Al", 0.2628, 0.1904, 0.7656], ["Al", 0.8105, 0.481, 0.3527], ["Al", 0.7468, 0.0832, 0.1665], ["Zn", 0.151, 0.0192, 0.0783], ["O", 0.5335, 0.569, 0.0917], ["Zn", 0.7382, 0.812, 0.5361], ["Zn", 0.9846, 0.297, 0.2716], ["Al", 0.9463, 0.8825, 0.9149], ["O", 0.7434, 0.7716, 0.7628], ["O", 0.055, 0.6545, 0.6804], ["O", 0.3648, 0.6933, 0.0385], ["Al", 0.0323, 0.3477, 0.825], ["O", 0.5873, 0.1952, 0.591], ["Al", 0.7406, 0.9375, 0.7612], ["O", 0.1253, 0.4058, 0.2666], ["Zn", 0.2004, 0.7495, 0.6587], ["O", 0.3182, 0.3387, 0.4753], ["Al", 0.2461, 0.7569, 0.9554], ["O", 0.6764, 0.5619, 0.3684], ["O", 0.1859, 0.3253, 0.8381], ["O", 0.6576, 0.936, 0.624], ["Al", 0.2629, 0.0055, 0.5515], ["Al", 0.7079, 0.2848, 0.5206], ["O", 0.1424, 0.5115, 0.4819], ["Al", 0.5666, 0.2721, 0.273], ["Al", 0.2985, 0.6815, 0.3866], ["O", 0.3735, 0.5423, 0.3726], ["O", 0.1873, 0.5896, 0.9043], ["O", 0.9715, 0.5716, 0.1021], ["O", 0.592, 0.7792, 0.9656], ["Al", 0.6538, 0.9224, 0.9719], ["O", 0.5588, 0.9662, 0.3906], ["O", 0.1521, 0.0844, 0.811], ["Al", 0.5117, 0.7241, 0.0868], ["Al", 0.8619, 0.4329, 0.6281], ["O", 0.2997, 0.4419, 0.1161], ["O", 0.6113, 0.3356, 0.4057], ["O", 0.4785, 0.167, 0.0155], ["O", 0.9347, 0.5806, 0.3397], ["Al", 0.2575, 0.4693, 0.8313], ["Al", 0.4898, 0.1517, 0.8606], ["Zn", 0.7708, 0.5029, 0.8479], ["O", 0.3064, 0.6681, 0.5432], ["O", 0.8504, 0.3998, 0.2237], ["O", 0.2566, 0.9172, 0.9921], ["O", 0.4055, 0.263, 0.765], ["Al", 0.3131, 0.49, 0.5322], ["O", 0.1655, 0.9164, 0.2203], ["O", 0.5492, 0.7905, 0.222], ["Al", 0.6139, 0.7061, 0.8221], ["O", 0.957, 0.7934, 0.2208], ["Al", 0.9124, 0.4258, 0.0699], ["O", 0.1667, 0.6701, 0.2979], ["O", 0.1152, 0.7405, 0.0449], ["Al", 0.8911, 0.6544, 0.2055], ["O", 0.4672, 0.4878, 0.5945], ["O", 0.863, 0.0305, 0.2429], ["O", 0.8406, 0.5632, 0.7047], ["Zn", 0.4731, 0.6581, 0.6145], ["O", 0.3988, 0.9329, 0.5762], ["Al", 0.0999, 0.5195, 0.6294], ["O", 0.263, 0.1513, 0.6123], ["O", 0.3504, 0.8266, 0.3621], ["Al", 0.2486, 0.9644, 0.8472], ["O", 0.8327, 0.4018, 0.4802], ["O", 0.2499, 0.8131, 0.8058], ["Al", 0.5522, 0.9725, 0.237], ["O", 0.7965, 0.9174, 0.9211], ["O", 0.3735, 0.0513, 0.8092], ["O", 0.4046, 0.0111, 0.2006], ["O", 0.9952, 0.0145, 0.0], ["O", 0.5991, 0.0042, 0.8471], ["O", 0.997, 0.2849, 0.0826], ["O", 0.0061, 0.0833, 0.6084], ["O", 0.396, 0.4764, 0.8923], ["O", 0.9828, 0.4607, 0.9187], ["Al", 0.671, 0.5029, 0.12], ["Al", 0.2907, 0.9583, 0.2949], ["O", 0.0342, 0.2072, 0.3991], ["Al", 0.6504, 0.7119, 0.3208], ["Al", 0.8855, 0.8995, 0.3158], ["O", 0.6169, 0.3631, 0.1592], ["Al", 0.087, 0.5362, 0.3404], ["O", 0.6529, 0.9662, 0.1159], ["O", 0.7499, 0.3394, 0.669], ["O", 0.4146, 0.2571, 0.2496], ["Zn", 0.6409, 0.2673, 0.0204], ["O", 0.624, 0.1314, 0.2478], ["O", 0.6142, 0.5534, 0.8223], ["Zn", 0.1952, 0.2199, 0.4515], ["O", 0.2433, 0.4863, 0.6789], ["Zn", 0.1745, 0.3277, 0.104], ["Al", 0.0417, 0.6157, 0.9627], ["O", 0.9952, 0.9218, 0.7721], ["O", 0.4957, 0.7585, 0.7414], ["Al", 0.3893, 0.5324, 0.0348], ["O", 0.008, 0.3989, 0.6761], ["O", 0.2303, 0.1671, 0.1054]]}, "structure_after_r2scan": {"lattice_angstrom": [[11.331, 0.145, -0.099], [0.145, 11.109, -0.179], [-0.099, -0.179, 11.591]], "sites_fractional": [["Zn", 0.5256, 0.4101, 0.7998], ["O", 0.7433, 0.6408, 0.1768], ["O", 0.2589, 0.0555, 0.4068], ["O", 0.7879, 0.1686, 0.049], ["O", 0.7665, 0.8126, 0.3584], ["O", 0.57, 0.7371, 0.4663], ["O", 0.8196, 0.0689, 0.7492], ["Al", 0.4743, 0.865, 0.4575], ["O", 0.9586, 0.215, 0.856], ["Zn", 0.649, 0.0574, 0.5049], ["O", 0.9539, 0.9545, 0.4421], ["O", 0.1532, 0.8947, 0.5782], ["O", 0.8898, 0.8012, 0.6001], ["O", 0.7882, 0.1577, 0.4775], ["Al", 0.905, 0.7101, 0.7275], ["O", 0.948, 0.7209, 0.8877], ["Al", 0.9333, 0.1613, 0.9986], ["Al", 0.9979, 0.9148, 0.5895], ["Zn", 0.487, 0.9288, 0.7172], ["Zn", 0.711, 0.1967, 0.7404], ["O", 0.6087, 0.2605, 0.8591], ["Al", 0.1117, 0.7768, 0.1946], ["Zn", 0.5415, 0.4984, 0.4346], ["Al", 0.3831, 0.1548, 0.1323], ["Al", 0.9376, 0.1135, 0.4728], ["Zn", 0.4247, 0.2521, 0.5877], ["Al", 0.9848, 0.0792, 0.7624], ["Zn", 0.3171, 0.3999, 0.2795], ["O", 0.767, 0.4471, 0.0124], ["Al", 0.2622, 0.1853, 0.7636], ["Al", 0.8133, 0.4788, 0.3534], ["Al", 0.7499, 0.0829, 0.1658], ["Zn", 0.1511, 0.0185, 0.0806], ["O", 0.534, 0.5689, 0.0911], ["Zn", 0.7338, 0.8096, 0.5319], ["Zn", 0.991, 0.2887, 0.2689], ["Al", 0.9451, 0.8832, 0.9136], ["O", 0.7417, 0.774, 0.7646], ["O", 0.0535, 0.6546, 0.6788], ["O", 0.3647, 0.6956, 0.0361], ["Al", 0.0312, 0.347, 0.8234], ["O", 0.5883, 0.2008, 0.5918], ["Al", 0.736, 0.94, 0.7627], ["O", 0.1293, 0.4021, 0.2684], ["Zn", 0.1987, 0.7472, 0.6586], ["O", 0.3195, 0.3357, 0.4789], ["Al", 0.2418, 0.7539, 0.9541], ["O", 0.6749, 0.5594, 0.3539], ["O", 0.1857, 0.3248, 0.8337], ["O", 0.653, 0.938, 0.6251], ["Al", 0.2584, 0.0031, 0.5486], ["Al", 0.7052, 0.2889, 0.5215], ["O", 0.1414, 0.5097, 0.4841], ["Al", 0.5683, 0.2738, 0.2735], ["Al", 0.2977, 0.6828, 0.3876], ["O", 0.3725, 0.5403, 0.371], ["O", 0.1838, 0.5863, 0.904], ["O", 0.9742, 0.5698, 0.1042], ["O", 0.5911, 0.7798, 0.964], ["Al", 0.6542, 0.924, 0.9714], ["O", 0.5558, 0.9707, 0.3897], ["O", 0.1491, 0.0816, 0.8065], ["Al", 0.5122, 0.7273, 0.0821], ["Al", 0.8613, 0.4345, 0.6302], ["O", 0.297, 0.4461, 0.1128], ["O", 0.6111, 0.3366, 0.4062], ["O", 0.477, 0.1671, 0.0153], ["O", 0.9347, 0.5809, 0.3408], ["Al", 0.2602, 0.4672, 0.8278], ["Al", 0.4888, 0.1498, 0.8634], ["Zn", 0.7836, 0.506, 0.857], ["O", 0.3055, 0.6687, 0.5404], ["O", 0.8549, 0.3974, 0.2249], ["O", 0.2554, 0.9173, 0.9898], ["O", 0.4054, 0.2593, 0.7655], ["Al", 0.3146, 0.4905, 0.5318], ["O", 0.17, 0.9165, 0.218], ["O", 0.5505, 0.7942, 0.2182], ["Al", 0.6156, 0.706, 0.8217], ["O", 0.9592, 0.7931, 0.2237], ["Al", 0.9117, 0.4239, 0.0734], ["O", 0.1652, 0.6691, 0.3006], ["O", 0.115, 0.7398, 0.0472], ["Al", 0.8932, 0.6535, 0.2086], ["O", 0.4706, 0.4901, 0.5863], ["O", 0.8673, 0.0334, 0.2441], ["O", 0.8414, 0.565, 0.7116], ["Zn", 0.4733, 0.6607, 0.6129], ["O", 0.3976, 0.9312, 0.5733], ["Al", 0.101, 0.515, 0.6292], ["O", 0.2571, 0.1506, 0.6129], ["O", 0.3536, 0.8251, 0.3603], ["Al", 0.2468, 0.9614, 0.8481], ["O", 0.8289, 0.4086, 0.4836], ["O", 0.2464, 0.8063, 0.8072], ["Al", 0.5567, 0.9726, 0.2374], ["O", 0.7958, 0.9225, 0.9219], ["O", 0.3697, 0.0487, 0.8109], ["O", 0.4065, 0.011, 0.2003], ["O", 0.9973, 0.0136, 0.9988], ["O", 0.5964, 0.0047, 0.8478], ["O", 0.9998, 0.2837, 0.0824], ["O", 0.998, 0.0831, 0.6116], ["O", 0.3971, 0.4754, 0.8942], ["O", 0.9757, 0.4605, 0.9188], ["Al", 0.672, 0.5027, 0.1257], ["Al", 0.2952, 0.9595, 0.2928], ["O", 0.0322, 0.2092, 0.404], ["Al", 0.6544, 0.7137, 0.3117], ["Al", 0.8855, 0.9015, 0.3165], ["O", 0.6195, 0.3621, 0.1634], ["Al", 0.0878, 0.5357, 0.3447], ["O", 0.6552, 0.9647, 0.115], ["O", 0.7517, 0.3407, 0.6677], ["O", 0.4169, 0.2594, 0.2464], ["Zn", 0.6419, 0.269, 0.0215], ["O", 0.6276, 0.1296, 0.2492], ["O", 0.6224, 0.5508, 0.8269], ["Zn", 0.1951, 0.2232, 0.4537], ["O", 0.2474, 0.4868, 0.6782], ["Zn", 0.1742, 0.3317, 0.1019], ["Al", 0.0397, 0.614, 0.9658], ["O", 0.9902, 0.9156, 0.7717], ["O", 0.496, 0.7583, 0.7416], ["Al", 0.3888, 0.5324, 0.0355], ["O", 0.0095, 0.3958, 0.6764], ["O", 0.231, 0.1681, 0.1065]]}, "run_times": ["r²SCAN and HSE06 on the channel's crystal in our DFT code (4 atoms): 11 s on 16 vCPUs (Intel Xeon).", "melt and quench of the insulator on the channel with PET-MAD, 10 runs (311 atoms): 808 to 1,613 s each on 16 vCPUs (AMD EPYC, Intel Xeon).", "r²SCAN relaxation of the stack in our DFT code, 10 runs (401 atoms): 300 to 1,092 s each on 16 vCPUs (AMD EPYC, Intel Xeon).", "melt, quench and vibrations of the glass with PET-MAD, on its energy's gradient, 6 runs (127 atoms): 3,914 to 4,303 s each on 4 vCPUs (AMD EPYC).", "r²SCAN relaxation of the glass in our DFT code, 6 runs (127 atoms): 109 to 263 s each on 16 vCPUs (AMD EPYC, Intel Xeon).", "levels of the glass in our DFT code, once with HSE06 and twice with dielectric-dependent PBE0, 6 runs (127 atoms): 219 to 488 s each on 16 vCPUs (AMD EPYC, Intel Xeon)."]}